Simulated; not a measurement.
{"formula": "Zr2PdAu3Al2", "space_group": "P3m1", "property": "electric field gradients and quadrupole couplings", "method": {"name": "r²SCAN", "program": "our DFT code", "known_error": "These runs use's own PAW data, which differ from the ground state's."}, "notes": ["The gradients are for atoms at rest. Vzz is the tensor's principal value of largest size. A coupling is the size of eQVzz/h, for the isotope's tabulated quadrupole moment Q (Stone, IAEA, INDC(NDS)-0833, 2021). A site's number counts its element's sites in the structure's order.", "Spin–orbit coupling is left out, which can move the gradients at and beside Au. In our tests it moved some heavy elements' by next to nothing, and Bi's in Bi₂Se₃ by over half."], "values": {"sites": {"Zr1": {"Vzz_1e21_V_per_m2": -6.35, "asymmetry": 0.0, "isotope": "91Zr", "quadrupole_coupling_size_MHz": 27.0, "highest_NQR_line_MHz": 8.11}, "Zr2": {"Vzz_1e21_V_per_m2": -5.66, "asymmetry": 0.0, "isotope": "91Zr", "quadrupole_coupling_size_MHz": 24.1, "highest_NQR_line_MHz": 7.22}, "Pd": {"Vzz_1e21_V_per_m2": 2.91, "asymmetry": 0.0, "isotope": "105Pd", "quadrupole_coupling_size_MHz": 46.5, "highest_NQR_line_MHz": 13.9}, "Au1": {"Vzz_1e21_V_per_m2": -2.73, "asymmetry": 0.0, "Vzz_axis": "along c (towards a neighbouring Pd)", "isotope": "197Au", "quadrupole_coupling_size_MHz": 36.1, "highest_NQR_line_MHz": 18.0}, "Au2": {"Vzz_1e21_V_per_m2": 5.37, "asymmetry": 0.0, "Vzz_axis": "along c (along its bonds to Au and Zr)", "isotope": "197Au", "quadrupole_coupling_size_MHz": 71.0, "highest_NQR_line_MHz": 35.5}, "Au3": {"Vzz_1e21_V_per_m2": -0.59, "asymmetry": 0.0, "Vzz_axis": "along c (along its bonds to Au and Zr)", "isotope": "197Au", "quadrupole_coupling_size_MHz": 7.79, "highest_NQR_line_MHz": 3.89}, "Al1": {"Vzz_1e21_V_per_m2": 4.43, "asymmetry": 0.0, "isotope": "27Al", "quadrupole_coupling_size_MHz": 15.7, "highest_NQR_line_MHz": 4.72}, "Al2": {"Vzz_1e21_V_per_m2": 1.85, "asymmetry": 0.0, "isotope": "27Al", "quadrupole_coupling_size_MHz": 6.56, "highest_NQR_line_MHz": 1.97}}}, "structure": {"cell": {"a": 4.405, "c": 8.62}, "sites": [["Zr", "1a", 0, 0, 0], ["Zr", "1b", "1/3", "2/3", 0.4962], ["Pd", "1a", 0, 0, 0.3269], ["Au", "1a", 0, 0, 0.6533], ["Au", "1b", "1/3", "2/3", 0.1674], ["Au", "1b", "1/3", "2/3", 0.8403], ["Al", "1c", "2/3", "1/3", 0.2647], ["Al", "1c", "2/3", "1/3", 0.7461]], "relaxed_in": "r²SCAN", "starting_structure": "a calculated one from the Open Quantum Materials Database"}, "ground_state": {"method": "r²SCAN", "program": "our DFT code", "energy_above_hull_meV_per_atom": 49, "magnetic_order": "none"}, "notes_on_the_results": {"notes": ["By Löwdin's projections in our DFT code, Au1's d orbitals hold 9.54 electrons, and dxy + dx²−y² − (dxz + dyz)/2 − dz² is 0.00, with z along the axis of Vzz; Au2's d orbitals hold 9.51 electrons, and dxy + dx²−y² − (dxz + dyz)/2 − dz² is +0.02, with z along the axis of Vzz; Au3's d orbitals hold 9.54 electrons, and dxy + dx²−y² − (dxz + dyz)/2 − dz² is 0.00, with z along the axis of Vzz. These counts move charge from anions to cations, so they compare only between sites with like neighbours, and to about 0.03 electron. A positive imbalance makes Vzz more positive, but uneven p orbitals, which aren't counted, often outweigh it.", "The gradient at Pd is what is left of large parts that cancel. In our repeats of gradients over 0.3 × 10²¹ V/m² that passed our other checks, our DFT code's and VASP's sizes differed by over a quarter at 3 of 36 sites of Pd.", "The gradient at Au1, Au2 and Au3 is less sure than the known error says. Those of linear gold(I) were 11 to 38% too small, and those of square-planar gold(III) up to 1.9 mm/s off, most of all where the measured one is near zero.", "At Zr1, Zr2, Pd, Al1 and Al2, a coarser mesh of k-points may change the gradient by up to a quarter, or by 0.04 × 10²¹ V/m² where it is small."]}, "run_times": {"this_property": ["Our DFT code, r²SCAN single point with electric field gradients (8 atoms, 3,087 k-points): 3.6 min on 4 vCPUs (Intel Xeon).", "Our DFT code, r²SCAN single point with electric field gradients on a coarser k-mesh as a check (8 atoms, 1,800 k-points): 70 s on 4 vCPUs (Intel Xeon).", "Our DFT code, r²SCAN single point (8 atoms, 726 k-points): 34 s on 4 vCPUs (AMD EPYC).", "Together these used 21 vCPU-minutes."]}}